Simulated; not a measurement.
{"what": "Modifying a surface, as before an etch: added HCl, on a rearranged form of hydroxylated tetragonal SrTiO₃(001), SrO-ended, with OH that bridge two Sr and lattice OH", "coverage": "1 HCl molecule in the cell, which is 0.8 per nm², or 1/4 for each (1×1) cell of the unreconstructed face (a tetragonal cell, with twice the cubic one's area)", "series": "The coverage changes, through 1, 2, 4, 6 and 8 in the cell.", "method": "Plane-wave PAW DFT in our DFT code, with a smooth cutoff centred on 570 eV, a Γ-centred 2×2 mesh, a dipole correction, and Gaussian smearing of 0.02 eV, extrapolated to zero. Slabs and gases were relaxed in r²SCAN+rVV10. RPBE, rev-vdW-DF2 and HSE06 are single points on the r²SCAN+rVV10 structures and lattice, and of those only rev-vdW-DF2 has dispersion. The cell keeps the untreated lattice, so a modified layer can be strained. Energies have no zero-point, thermal or spin–orbit terms, and none is a barrier. Each slab's energy had a search for lower electronic states, spin-polarised ones included (a lighter one in HSE06). Each gas is the lowest of a few shapes, in each functional's own lowest spin, which needn't be the measured ground state.", "starting_surface": "Sr₂₄Ti₁₆H₁₆O₆₄, over 121.1 Å². The slab was cut from the bulk crystal, with 5 planes, of which the lowest 2 are held. Water was split on it, at places that were sought with the learned potential PET-MAD and ranked in r²SCAN+rVV10. Its back has the same ending, which is held too. This slab is the plain cut of the crystal's low-temperature form, and leaves out any reconstruction of the real face. Its octahedra have turned to tilt mainly about an axis in the plane, unlike the bare slab's. Its indices are the cubic cell's. All that, and any count in its name, describes the surface as it was first made. A further search with nothing added, on learned potentials and then in DFT, found a rearranged form, which is the start here. Its energy against the first, in eV a cell, is -0.54 in r²SCAN+rVV10, -0.67 in RPBE and -0.52 in rev-vdW-DF2. Back bonds broken: none. New ones: none. A real surface needn't have this form.", "search": "Basin hopping with short anneals, on the learned potentials PET-MAD-XS and PET-MAD-S (1.6), which have no spin, tried 4,407 structures, with the added atoms on the surface, in its bonds and beneath it. The lowest from a search that began on the surface as it was first made was a start and a candidate too. The lowest structures with other added elements were also tried here, first on a learned potential. The surface's own atoms could move, but none was added or lost. A structure didn't count if a molecule had come off (but for a hydride that hydrogen bonds hold), if two like added atoms had bonded, if one lay among the held atoms, or if it stood over 6 Å above the starting top. DFT calculated 18 of them and relaxed 17, with PET-MAD-S choosing the optimiser's steps. The lowest in this cell needn't be the real surface's form, nor one that it can reach.", "known_errors": "This surface's values haven't been checked against measurements. On elemental metals, r²SCAN+rVV10 overbound 14 measured adatoms by a mean 12% of their bonds (0.41 eV), and RPBE erred by 5%. Against nine measured enthalpies of reactions among main-group gases, the bare electronic energies were off by a mean 2% (0.16 eV) in r²SCAN+rVV10, 8% in RPBE, 5% in rev-vdW-DF2 and 2% in HSE06. Against four of tungsten's fluorides, which also lack spin–orbit coupling, r²SCAN+rVV10 overbound by a mean 7% (0.9 eV). Removal energies haven't been checked against measurements, and aren't etch rates. They can jump by several eV between coverages, with how well the hole heals. Of about 1,600 whose remaining atoms another calculation also reached, a fifth were over 10% lower with the rest in its lowest known form. RPBE's removal energies can be far below the others'. In one test each on Si, TiN and HfO₂, relaxing the slabs in RPBE at its own volume raised them by 1, 5 and 19% (up to 0.65 eV), which closed under a fifth of that difference. A second search, twice as hard and from another seed, ended over 0.05 eV a cell above or below the first in 3 of 78 plain overlayers, and in 33 of 76 rebuilt layers. Those 33 differed by a median 3% of the mean reaction energy (0.04 eV), and four by over 10%. On the same structures and one k-point, VASP differed from our DFT code by a mean 0.7% in both 173 reaction energies (0.01 eV) and 100 removal energies (0.03 eV). Lower structures can still have been missed. A rebuilt layer's shift of levels depends on the structure that its search ended in, which all the methods share. In 76 such layers a second search moved it by a mean 22% (0.24 eV) in r²SCAN+rVV10, and by up to 2 eV, with a change of sign. It moved 78 plain overlayers' shifts by a mean 4%, and seven of those by 0.05 to 0.5 eV.", "lowest_structure_in_r²SCAN+rVV10": "Back bonds broken in the cell: 1 (1 of them to the starting surface's bridging OH, NHₓ or F). Added atoms that lie beneath a neighbour, other than H on N, O or a halogen: 0. Still whole: 0 of the 1 HCl. New bonds among the surface's own atoms: 1 Sr–O. Formed, and still on the surface: 1 H₂O (1 bonded to an atom of the surface).", "reaction_energies_eV (negative is downhill)": [{"reaction": "HCl(g) → HCl(surface, split or whole)", "mean_from_the_starting_surface": {"r²SCAN+rVV10": -2.13, "RPBE": -1.54, "rev-vdW-DF2": -1.91, "HSE06": -1.88}, "methods_on_its_sign": "they agree"}], "taking_off_an_atom": {"about": "The energy to take one atom of the surface into the gas, alone or with ligands from within 5 Å. PET-MAD-S ranked up to 12 unlike atoms that have enough within that reach, mostly with only their own and the nearest others, and DFT relaxed what the easiest of those left behind. That had no further search, so each value is an upper bound on its reaction's energy in this cell. A lone atom was taken from a modified site. Bonds and moves are net changes, since a like atom can drop into the hole. Only these products were tried.", "from_this_surface": [{"leaves_as": "H₂O(g)", "its_unpaired_electrons_in_r²SCAN+rVV10": 0, "energy_eV": {"r²SCAN+rVV10": 1.0, "RPBE": 0.49, "rev-vdW-DF2": 0.88, "HSE06": 0.73}, "methods_on_the_sign": "they agree", "bonds_cut": {"Sr–O": 2}, "its_ligands": "It had 2 of its 2 ligands already.", "atoms_tried": 12, "largest_move_of_the_rest_Å": 0.22}]}, "the_modified_layer": {"about": "All in r²SCAN+rVV10, as means over each group. For the surface's own atoms, two numbers are the values before and after the modification. Bonds are judged by distance. A back bond joins two of the starting surface's atoms, other than H and terminal groups, and counts as broken once it's 25% longer or another atom has gone into it. ICOHP (more negative for a stronger covalent bond, and not a bond energy) and the bond order ICOBI come from our DFT code's own, still provisional projection, and compare only between bonds of the same elements. Bader's charges are left out where their basins are in doubt. Löwdin's depend on the projection, and show only trends. An H on an anion can lie near enough to Sr to count as bonded to it, here and in the removals, which is only a contact.", "added_atoms": [{"atoms": "1 Cl, bonded to 2 Sr", "height_over_those_Å": 2.25, "Bader_charge_e": -0.82, "Löwdin_charge_e": -0.7, "Cl–Sr": {"length_Å": 3.015, "range_Å": [2.96, 3.07], "ICOHP_eV": -0.9, "ICOBI": 0.13}}, {"atoms": "1 H, bonded to 1 O", "height_over_those_Å": 0.12, "Bader_charge_e": 0.64, "Löwdin_charge_e": 0.38, "H–O": {"length_Å": 1.001, "ICOHP_eV": -8.75, "ICOBI": 0.68}}], "lowest_and_highest_added_atom_over_the_starting_top_Å": [-0.48, -0.3], "mean_distance_to_the_nearest_like_added_atom_Å": {"Cl": 11.0, "H": 11.0}, "the_surface's_atoms": [{"atoms": "1 O, bonded to 1 H of the added atoms", "rise_Å": 0.35, "Bader_charge_e": [-1.33, -1.27], "change_of_Löwdin_charge_e": 0.23, "back_bonds_an_atom": {"before": 2.0, "kept": 1.0, "broken": 1.0, "new": {"Sr": 1.0}}, "kept_back_bonds": {"to": "Sr", "length_Å": [2.533, 2.621], "ICOHP_eV": [-1.12, -0.87], "ICOBI": [0.148, 0.092]}}, {"atoms": "2 Sr, bonded to 1 Cl of the added atoms", "rise_Å": 0.04, "Bader_charge_e": [1.63, 1.63], "change_of_Löwdin_charge_e": -0.02, "back_bonds_an_atom": {"before": 6.0, "kept": 5.5, "broken": 0.5}, "kept_back_bonds": {"to": "O", "length_Å": [2.606, 2.629], "ICOHP_eV": [-0.76, -0.71], "ICOBI": [0.097, 0.089]}}], "broken_back_bonds_in_the_cell": 1}, "levels_eV": {"about": "The edges are the highest filled and lowest empty levels on the mesh, from the vacuum over the top face. The whole slab's are often states of its untreated back, so the upper half's take only levels with a third or more of their weight above about the starting slab's middle, and can jump by 1 eV or more as a level crosses that share. They are a thin slab's, which may be surface states, and aren't the bulk's ionisation energy or electron affinity.", "edges": {"r²SCAN+rVV10": {"before": {"whole_slab": [-4.96, -2.39], "upper_half": [-4.97, -2.39]}, "after": {"whole_slab": [-5.46, -2.9], "upper_half": [-5.46, -2.84]}}, "HSE06": {"before": {"whole_slab": [-5.65, -1.96], "upper_half": [-5.66, -1.96]}, "after": {"whole_slab": [-6.16, -2.48], "upper_half": [-6.16, -2.4]}}}, "rise_of_the_vacuum_level_over_the_held_atoms'_potential": {"r²SCAN+rVV10": 0.53, "RPBE": 0.52, "rev-vdW-DF2": 0.5, "HSE06": 0.53}}, "other_structures": {"others_that_r²SCAN+rVV10_relaxed_to_within_0.01_to_0.2_eV_a_cell": 7, "some_with_other_sites_or_bonds (which needn't be the next lowest)": [{"r²SCAN+rVV10_energy_above_this_one_eV_a_cell": 0.07, "added_atoms": "1 Cl bonded to 1 Sr; 1 H bonded to 1 O. Broken bonds of the surface's own: 2. New ones: 3."}, {"r²SCAN+rVV10_energy_above_this_one_eV_a_cell": 0.12, "added_atoms": "1 Cl bonded to 2 Sr; 1 H bonded to 1 O. Broken bonds of the surface's own: 0."}]}, "structure": {"about": "Relaxed in r²SCAN+rVV10, in Cartesian Å, and without its 92 deepest atoms.", "cell": [[11.005, 0.0, 0.0], [0.0, 11.005, 0.0], [0.0, 0.0, 32.0]], "added": ["Cl 1.11 9.69 14.59", "H 5.36 9.91 14.41"], "others": ["H 3.96 9.45 15.05", "H 7.35 9.30 14.91", "H 6.68 4.42 14.90", "H 1.60 3.80 14.88", "O 4.37 9.86 14.29", "O 6.99 9.52 14.05", "O 6.69 4.41 13.94", "O 1.59 3.85 13.92", "H 0.09 10.88 13.25", "H 5.69 5.34 13.17", "H 8.01 8.47 13.16", "H 2.58 2.90 13.15", "O 8.51 7.97 12.48", "O 10.69 0.31 12.47", "O 5.17 5.79 12.43", "O 3.09 2.44 12.42", "Sr 2.88 10.92 12.41", "Sr 2.65 5.50 12.33", "Sr 5.60 2.78 12.33", "Sr 8.16 0.03 12.31", "Sr 10.97 2.82 12.31", "Sr 5.43 8.29 12.30", "Sr 8.28 5.44 12.30", "O 2.85 8.02 12.28", "O 10.84 5.68 12.28", "Sr 0.03 8.20 12.28", "O 8.40 2.57 12.28", "O 5.46 0.29 12.25"]}, "beyond_DFT": {"method": "The RPA is exact exchange and the random-phase approximation's correlation on PBEsol's orbitals, in our DFT code, as single points without spin on the r²SCAN+rVV10 structures, and rSE adds renormalised single excitations. The slabs have one shifted k-point, or 2×2 where that needed a large correction, and 10 Å or more of vacuum, and the response a cutoff of 200 eV, with our DFT code's own corrections for the mesh and that cutoff. A 2×2 mesh moved three such energies by at most 2%, and six with large corrections by 1 to 22% (about 0.02 eV at most). 400 eV moved three on Si(100) by about 1%. These values haven't been checked against measurements.", "k_mesh": "1×1", "reaction": "HCl(g) → HCl(surface, split or whole)", "mean_from_the_starting_surface_eV": {"RPA": -1.95, "RPA+rSE": -1.91}, "doubts": ["rSE may overbind on a metal with an empty d shell: against 13 measured adsorptions on TiO₂ it did so by a mean 29% (0.23 eV), where the plain RPA erred by 8%."]}, "run_times": ["r²SCAN+rVV10 relaxation of the starting surface in our DFT code, with other functionals' single points, 2 runs (120 atoms): 995 to 2,414 s each on 16 vCPUs (Intel Xeon).", "r²SCAN+rVV10 relaxations of a gas in our DFT code, with other functionals' single points, 2 runs (2 to 3 atoms): 291 to 800 s each on 8 vCPUs (AMD EPYC).", "relaxations with the treatment undone, on the learned potential PET-MAD-S (1.6): 32 s on 16 vCPUs (Intel Xeon 6975P-C).", "HSE06 single points in our DFT code, from r²SCAN+rVV10's states, 2 runs (120 to 122 atoms): 66 to 85 s each on one H100.", "basin hopping on the learned potentials PET-MAD-XS and PET-MAD-S (1.6), 3 runs (122 atoms): 1,362 to 1,836 s each on 16 vCPUs (AMD EPYC, Intel Xeon).", "r²SCAN+rVV10 relaxations of a coverage's candidates in our DFT code, with other functionals' single points (122 atoms): 5,128 s on 16 vCPUs (Intel Xeon).", "relaxations with a learned potential, and not DFT (122 atoms): 1 s on one shared H100.", "r²SCAN+rVV10 relaxations of the surfaces that products leave behind, in our DFT code, with other functionals' single points (119 atoms): 677 s on 16 vCPUs (AMD EPYC).", "the RPA on PBEsol's orbitals, in our DFT code, 3 runs (2 to 122 atoms): 12 to 73 s each on one H100."]}